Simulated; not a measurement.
{"formula": "NdAlO3", "space_group": "R-3c", "property": "the electronic and static permittivities, Born charges and optical vibrations at Γ", "method": {"name": "the dielectric response, starting from the crystal as relaxed in PBE0", "program": "our DFT code", "run_in": "PBE0", "as_run": ["Our DFT code calculated the response to a field and the vibrations at Γ by perturbation theory in PBE0, for the relaxed crystal."], "by_quantity": ["birefringence: PBE0, of the electrons alone, at long wavelengths; in size", "refractive index: PBE0, of the electrons alone, at long wavelengths"], "in_general": "Perturbation theory gives the electronic permittivity and, except in most magnets, the Born charges. Where it can't take the ground state's functional, another stands in. Harmonic vibrations give the ions' part. Against measurements, r²SCAN's electronic permittivity was typically 5% off (HSE06's 2%), at worst 31% high or 66% low, and the top frequency 3%. Across 120 crystals, r²SCAN's static permittivity was typically 4% off below 20, and 21% above. Our DFT code gives the electrons' response and force constants. A repeat uses VASP. Our own scripts take slopes where runs give only forces or Berry phases, impose symmetry and sum rules, find the modes, and apply Gonze and Lee's formulas.", "caveats": ["Our PAW files hold the 4f electrons of Nd in the core, as those of a trivalent ion, so its 4f moments and levels are left out unless a method treats that shell by name."]}, "notes": ["Our DFT code calculated the response to a field and the vibrations at Γ by perturbation theory in PBE0, for the relaxed crystal."], "values": {"electronic_permittivity": 4.05, "static_permittivity": 23.6, "refractive_index": 2.011, "birefringence": 0.027, "lowest_optical_vibration_at_Γ_in_cm⁻¹": 53, "highest_vibration_at_Γ_without_the_longitudinal_shift_in_cm⁻¹": 778, "highest_vibration_at_Γ_with_the_longitudinal_shift_in_cm⁻¹": 778}, "structure": {"cell": {"a": 5.328, "c": 12.886}, "sites": [["Nd", "6a", 0, 0, 0.25], ["Al", "6b", 0, 0, 0], ["O", "18e", 0.4496, 0, 0.25]], "relaxed_in": "PBE0", "starting_structure": "a calculated one from the Materials Project"}, "notes_on_the_results": {"notes": ["Electronic permittivity ε∞, with the ions held: 4.08 in the plane of a and b and 3.97 along c, with a mean of 4.05. Well below the gap and above the vibrations, the mean gives a refractive index of 2.011, and the birefringence is 0.027, with the lower index for a field along c.", "Born charges in e, as means over directions: Nd +4.16, Al +2.97, O −2.38.", "Static permittivity, with the ions free and the cell held: 19.5 in the plane of a and b and 32.0 along c, with a mean of 23.6. Of the 19.6 that the ions add to the mean, 8.03 comes from the vibration at 145 cm⁻¹ (kinetic energy 55% O, 33% Nd and 12% Al), 6.88 from that at 200 cm⁻¹ (54% O, 31% Nd and 15% Al) and 3.09 from that at 439 cm⁻¹ (61% Al and 39% O). The polar vibrations' mean frequency, weighted by what each adds and taken over inverse squares, is 184 cm⁻¹.", "Optical vibrations at Γ, without the longitudinal shift, run from 53 to 778 cm⁻¹, and number 27. The lowest one's kinetic energy is 82% O and 18% Nd, and the highest one's 100% O. With the field that a long polar wave brings, the polar vibrations reach 759 cm⁻¹ at most, so the highest frequency is still the 778 of one that isn't polar."]}, "run_times": {"this_calculation": ["Our DFT code, PBE0 DFPT Γ-point phonons with their ground state (10 atoms, 108 k-points): 5.7 min on 16 vCPUs (AMD EPYC).", "Our DFT code, PBE0 single point (10 atoms, 3×3×3 k-mesh): 11 s on 16 vCPUs (AMD EPYC).", "Our DFT code, PBE0 DFPT permittivity and Born charges with their ground state, 2 runs (10 atoms): 39 s (3×3×3 k-mesh) and 2.2 min (108 k-points) on 16 vCPUs.", "Together these used 2.3 vCPU-hours."]}}